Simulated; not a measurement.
{"formula": "CoPtP", "space_group": "F-43m", "property": "magnetic ground state among collinear orders", "method": {"name": "r²SCAN", "program": "dft", "known_error": "On metals of V to Ni other than oxides and halides in our tests, it told rightly whether a magnet has a net moment or is an antiferromagnet in 82 of 96, made strong magnets' net moments 14% too large on average, and gave moments to 13 of 22 that have no magnetic order. Its competing phases and elements may have used any of our builds. Put on one zero, their energies agreed within 0.13 meV per atom in nine of ten, but about one magnetic run in fifty ended in another state."}, "notes": ["The moments are spins alone, and a site's is that within a sphere whose radius is about 0.4 of its atom's shortest bond.", "The values with spin–orbit coupling rest on a further run, with no atom moved and the spins started along c. All the others leave it out.", "r²SCAN puts the magnetic metals Cr, Fe and Co too low in energy beside many of their compounds, so one that has been made can seem unstable, most of all where that element is among its competing phases.", "Plain r²SCAN's moments in the antiferromagnetic metals that we tested were about right where the measured ones are large, but 1 to 2 μB too high where those are about 2 μB or less. Plain r²SCAN also gives moments, small or large, to many metals that have no magnetic order."], "caution": "Some of these results are doubtful; see the notes after them.", "values": {"magnetic_order": "antiferromagnetic", "kind_of_order_is_decided_in_this_method": true, "net_moment_μB_per_formula_unit": 0.0, "site_moments_μB": {"Co": [1.07, -1.07]}, "with_spin_orbit": {"sizes_of_spin_moments_μB": {"Co": 1.07}}, "without_it_on_the_same_k_points": {"sizes_of_spin_moments_μB": {"Co": 1.08}}, "list_of_orders": [{"order": "the ground state's order (spins opposed in 2/3 of the Co–Co pairs at 3.84 Å and none at 5.44 Å)", "energy_meV_per_magnetic_atom": -74}, {"order": "spins opposed in 2/3 of the Co–Co pairs at 3.84 Å and 1/3 at 5.44 Å", "energy_meV_per_magnetic_atom": -63}, {"order": "spins opposed in 1/3 of the Co–Co pairs at 3.84 Å and 1/3 at 5.44 Å", "energy_meV_per_magnetic_atom": -14.0}, {"order": "parallel spins (0.7 μB on Co)", "energy_meV_per_magnetic_atom": 0}]}, "structure": {"cell": {"a": 5.448}, "sites": [["Co", "4a", 0, 0, 0], ["Pt", "4b", 0.5, 0.5, 0.5], ["P", "4c", 0.25, 0.25, 0.25]], "relaxed_in": "r²SCAN", "starting_structure": "a calculated one from the Alexandria database"}, "ground_state": {"method": "r²SCAN", "program": "dft", "energy_above_hull_meV_per_atom": 64}, "notes_on_the_results": {"notes": ["By their coarse meshes of k-points, the list's energies can be several meV off.", "Another structure of this formula, one built by analogy with a form of CoPdP, in space group P4/nmm, lies 14 meV per atom below the crystal.", "Spins are opposed in 2/3 of the Co–Co pairs at 3.85 Å and in none at 5.45 Å. The spins form alternating (100) layers, 2.7 Å apart.", "This is the lowest state found from six collinear starts. The list's distances and energies, per Co, are from rougher runs with fewer k-points, on the structure relaxed from parallel spins. With the two compared states relaxed and with the full k-points, this state lies 79 meV per Co below parallel spins. The list leaves out the state without moments, which lies at +37."]}}